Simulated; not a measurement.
{"formula": "MnCu4Au", "space_group": "Pmmm", "property": "orbital make-up of the electronic states", "method": {"name": "r²SCAN, with Löwdin's projections of the states", "program": "our DFT code", "known_error": "In our tests on 61 crystals, our DFT code and VASP agreed within 0.05 eV on a centre and 1 point on a share nine times in ten, but another choice of orbitals often changes a share by 10 to 60% of itself, and typically moves a centre by 0.1 eV, or by 0.3 for an early metal's d and 0.7 for a metal's p."}, "notes": ["Our DFT code projects the states on free atoms' orbitals, made orthogonal by Löwdin's method, and our own script averages over energy, so counts and shares are approximate.", "A shell's centre is the mean energy of the middle 80% of its filled states, over all its element's atoms, and its marks are the means around their 10% and 90% points. Its count includes its share of the bonds, so a formally empty shell has one too.", "Energies are from the Fermi level, and states are counted down to −12 eV. A shell may have gaps between its marks, so its centre is a mean and needn't be a level. Weight in a distant band can pull a mark far out, and the centre too.", "Densities of states are of both spins, and are converged to about 5%, except beside narrow peaks and in dips. Those at the Fermi level are averaged over about 0.1 eV, so beside a steep edge they take in its tail.", "These states are calculated without spin–orbit coupling, which would split Au 5d.", "The remaining notes are on the crystal's structure and ground state.", "r²SCAN can give a metal moments that are too large, or that the real one lacks, and can choose the wrong order."], "caution": "Some of these results are doubtful; see the notes after them.", "structure": {"cell": {"a": 2.752, "b": 3.471, "c": 8.236}, "sites": [["Mn", "1a", 0, 0, 0], ["Cu", "2q", 0, 0, 0.316], ["Cu", "2t", 0.5, 0.5, 0.1654], ["Au", "1h", 0.5, 0.5, 0.5]], "relaxed_in": "r²SCAN", "starting_structure": "a calculated one from the Alexandria database"}, "values": {"filled_shells": {"Mn 3d": {"electrons_per_atom": 5.6, "centre_eV": -3.35, "lower_mark_eV": -4.9, "upper_mark_eV": -1.5}, "Cu 3d": {"electrons_per_atom": 9.8, "centre_eV": -2.99, "lower_mark_eV": -4.5, "upper_mark_eV": -1.9}, "Au 5d": {"electrons_per_atom": 9.7, "centre_eV": -4.97, "lower_mark_eV": -6.6, "upper_mark_eV": -2.4}}, "states_at_the_fermi_level_per_eV_per_atom": 0.33, "mean_states_per_eV_per_atom_in_ranges_from_the_fermi_level": {"−1.5 to 0 eV": 0.37, "−0.3 to 0 eV": 0.35, "0 to 0.3 eV": 0.31, "0 to 1.5 eV": 0.41}, "shares_at_the_fermi_level_percent": {"Mn 3d": 21, "Cu 3d": 18, "Au 5d": 5, "the rest": 56}, "states_at_the_fermi_level_per_eV_per_atom_of_its_element": {"Mn 3d": 0.4, "Cu 3d": 0.088, "Au 5d": 0.097}}, "ground_state": {"method": "r²SCAN", "program": "our DFT code", "energy_above_hull_meV_per_atom": 95, "magnetic_order": "antiferromagnetic"}, "notes_on_the_results": {"notes": ["Within 1.5 eV of the Fermi level the density of states, per eV and atom and averaged over about 0.1 eV, is highest (0.57) at +1.10 eV. Within 1.5 eV of the Fermi level it is lowest (0.31) at +0.25 eV.", "The rest of the states lies in shells that aren't named, such as most elements' outer s, or in no orbital, as between the atoms. At the Fermi level it is so large that the named shells are a poor description. Most metals' empty p shells aren't projected on, so their neighbours' counts and shares take in part of that weight.", "The remaining notes are on the crystal's structure and ground state.", "In its magnetic order, a distortion shifts atoms by up to 0.03 Å, which is averaged out in the structure that is given."]}, "run_times": {"this_property": ["Our DFT code, r²SCAN single point with density of states (24 atoms, 160 k-points, 931-point k-mesh for the density of states, spin-polarised): 6.4 min on 16 vCPUs (Intel Xeon)."]}}